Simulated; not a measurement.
{"formula": "Mn2Ti3O8", "space_group": "C2/m", "property": "relaxed structure and formation energy", "method": {"name": "r²SCAN+U (U = 1.7 eV on Mn and 1.4 eV on Ti)", "program": "dft", "known_error": "On oxides and halides with a U in our tests, it missed measured formation enthalpies by 0.03 eV per atom and volumes by 1% on average. Its competing phases and elements may have used any of our builds. Put on one zero, their energies agreed within 0.13 meV per atom in nine of ten, but about one magnetic run in fifty ended in another state."}, "notes": ["A learned potential took the relaxation's first steps, and DFT finished it. No distortion of lower symmetry was looked for, except any that an order of spins or orbitals brings, so the crystal may be unstable against one.", "The hull is built from a list of measured and predicted phases of these elements, in the same method. Most of those were relaxed by a learned potential and then loosely by DFT, which in a few left the potential's cell as it was.", "The energies of the metals with a U, and of O₂, F₂ and Cl₂, each have a shift that is fitted to measured formation enthalpies.", "A label such as Ti1 counts that element's sites, in the structure's order.", "The formation energy is relative to Mn's fitted energy, Ti's fitted energy and O₂'s fitted energy.", "Our list of phases has no other structure of this formula, so none was compared.", "Its gap is called direct or indirect in the zone of the magnetic cell, which is twice as large as the crystal's primitive cell and folds its bands.", "In our tests on oxides of divalent Mn or Ni, the gap in r²SCAN with a U was mostly too narrow, by up to 1.8 eV.", "r²SCAN+U can choose the wrong magnetic order, or give one to a crystal that really has none."], "values": {"formation_energy_eV_per_atom": -2.911, "energy_above_hull_meV_per_atom": 35, "band_gap_eV": 2.06, "gap_is_direct": false, "least_direct_gap_eV": 2.08, "density_g_per_cm3": 4.29, "volume_Å3_per_atom": 11.35, "magnetic_order": "antiferromagnetic", "kind_of_order_is_decided_in_this_method": true, "net_moment_μB_per_formula_unit": 0.0, "dimensions_of_bonding": 3, "is_polar": false, "nearest_neighbours_Å": {"Ti–O": 1.89, "Mn–O": 2.14}, "neighbours": {"Mn": "6 O at 2.14 to 2.32 Å [MnO₆ trigonal prism]", "Ti1": "6 O at 1.96 Å [TiO₆ octahedron, angles 84 to 96°]", "Ti2": "6 O (2 at 1.89, 2 at 1.95 and 2 at 2.07 Å) [TiO₆ octahedron, angles 79 to 98°]", "O1": "3 Ti (1 at 1.96 and 2 at 2.07 Å) and 1 Mn at 2.29 Å", "O2": "2 Ti at 1.89 Å (95° apart) and 1 Mn at 2.14 Å", "O3": "2 Ti at 1.95 and 1.96 Å and 2 Mn at 2.15 and 2.32 Å"}, "shortest_distances_of_other_pairs_Å": {"Ti–Ti": 2.8, "Mn–Ti": 3.25, "Mn–Mn": 3.53}, "lowest_mixture_of_other_formulas": [{"formula": "MnTiO3", "space_group": "R-3", "share_of_atoms": 0.769, "formation_energy_eV_per_atom": -2.84, "structure_is_from": "the Materials Project"}, {"formula": "TiO2", "space_group": "I4_1/amd", "share_of_atoms": 0.231, "formation_energy_eV_per_atom": -3.301, "structure_is_from": "the Materials Project"}], "energy_above_that_mixture_meV_per_atom": 35}, "structure": {"cell": {"a": 10.562, "b": 5.985, "c": 5.001, "beta": 111.04}, "sites": [["Mn", "4i", 0.2795, 0, 0.845], ["Ti", "2a", 0, 0, 0], ["Ti", "4h", 0, 0.2661, 0.5], ["O", "4i", 0.1042, 0, 0.413], ["O", "4i", 0.3953, 0, 0.5705], ["O", "8j", 0.1116, 0.2245, 0.9016]], "relaxed_in": "r²SCAN+U (U = 1.7 eV on Mn and 1.4 eV on Ti)", "before_relaxation": {"source": "a calculated one from the Alexandria database", "space_group": "C2/m", "cell": {"a": 10.688, "b": 6.032, "c": 5.031, "beta": 110.94}, "sites": [["Mn", "4i", 0.2779, 0, 0.8445], ["Ti", "2a", 0, 0, 0], ["Ti", "4h", 0, 0.2667, 0.5], ["O", "4i", 0.1044, 0, 0.4121], ["O", "4i", 0.3957, 0, 0.5708], ["O", "8j", 0.1115, 0.2244, 0.9014]]}}, "notes_on_the_results": {"notes": ["Through its 6 O, Mn shares edges with 2 Mn and 3 Ti, and corners with 7 Ti. Through its 6 O, Ti1 shares edges with 2 Mn and 4 Ti, and corners with 6 Mn. Through its 6 O, Ti2 shares edges with 2 Mn and 4 Ti, and corners with 4 Mn.", "The TiO₂ in the mixture lies 8 meV per atom below its usual form, which is in space group P4_2/mnm (COD 9001681).", "The relaxed crystal is itself among the listed phases, one from Alexandria.", "Occupations of the d shells' natural orbitals, out of 1 for each spin, with U = 1.7 eV on Mn and 1.4 eV on Ti: Mn, majority 1.00, 0.99 × 3, 0.98 and minority 0.07 × 2, 0.04 × 2, 0.03; Ti1, majority 0.30 × 2, 0.18, 0.16 × 2 and minority 0.30 × 2, 0.16 × 2, 0.15; Ti2, 0.30 × 2, 0.19, 0.17, 0.16 in both spins."]}, "run_times": {"relaxation_and_ground_state": ["The learned potential PET-OMat, first guess at the structure, which DFT may not use (13 atoms): 8 s on 4 vCPUs (AMD EPYC).", "r²SCAN+U single point, 9 runs (spin-polarised): from 11 s (13 atoms, 64 k-points, light settings) to 48 s (13 atoms, 72 k-points) on 4 vCPUs, summing to 3.2 min.", "r²SCAN+U single point, 9 runs (spin-polarised): from 9 s (26 atoms, 36 k-points, light settings) to 40 s (26 atoms, 192 k-points) on 16 vCPUs (AMD EPYC), summing to 2.4 min.", "r²SCAN+U relaxation (13 atoms, 72 k-points, spin-polarised, 6 steps): 32 s on 4 vCPUs (Intel Xeon Platinum 8124M).", "r²SCAN+U single point with band energies, 2 runs (26 atoms, 192 k-points, spin-polarised): 28 s (bands at 21 k-points) and 40 s (bands at 77 k-points) on 16 vCPUs (AMD EPYC).", "Together these used 71 vCPU-minutes."]}}